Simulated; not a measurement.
{"formula": "NbPd4Au3", "space_group": "I4/mmm", "property": "plasma frequency and Fermi velocity", "method": {"name": "r²SCAN", "program": "The DFT code and BoltzTraP2 26.3.1", "known_error": "In our tests on 28 metals, its plasma frequencies missed the measured ones by 13% in the median and were mostly too high, most of all in the magnets Fe and FeSn, at 1.7 and 2.6 times the measured."}, "notes": ["BoltzTraP2 interpolated the bands from 918 irreducible k-points. The sums over the Fermi surface are at 300 K, without spin–orbit coupling. The plasma frequency is Drude's, unscreened. All electrons are taken to have one mean free path λ, which isn't calculated. Correlations that make electrons heavier are left out."], "values": {"plasma_frequency_eV": 3.51, "rms_fermi_velocity_1e5_m_per_s": 3.91, "resistivity_times_mean_free_path_1e-16_ohm_m2": 17.5, "lowest_plasma_frequency_eV": 2.34, "highest_plasma_frequency_eV": 3.97, "resistivity_times_mean_free_path_along_best_axis_1e-16_ohm_m2": 13.4, "resistivity_times_mean_free_path_along_worst_axis_1e-16_ohm_m2": 45.7}, "structure": {"cell": {"a": 4.041, "c": 15.815}, "sites": [["Nb", "2a", 0, 0, 0], ["Pd", "8g", 0, 0.5, 0.1187], ["Au", "2b", 0, 0, 0.5], ["Au", "4e", 0, 0, 0.2546]], "relaxed_in": "r²SCAN", "starting_structure": "a calculated one from the Alexandria database"}, "ground_state": {"method": "r²SCAN", "program": "dft", "energy_above_hull_meV_per_atom": 26, "magnetic_order": "none"}, "notes_on_the_results": {"notes": ["The plasma frequency is 3.97 eV in the ab plane and 2.34 along c, with a root mean square of 3.51. On their own k-mesh, these sums have 0.50 states per eV and atom at the Fermi level.", "The resistivity times λ is 13.4 × 10⁻¹⁶ Ω m² in the ab plane and 45.7 along c, with a harmonic mean of 17.5."]}, "run_times": {"this_property": ["r²SCAN single point with band energies, 2 runs (8 atoms, 400 k-points): 16 s (bands at 60 k-points) and 25 s (bands at 161 k-points) on 4 vCPUs (AMD EPYC).", "r²SCAN single point with band energies, 5 runs (8 atoms, 400 k-points): from 13 s (bands at 320 k-points) to 21 s (bands at 918 k-points) on 16 vCPUs (AMD EPYC), summing to 81 s.", "BoltzTraP2, band interpolation and Boltzmann transport, 4 runs (8 atoms, 4 bands): from 4 s (60 irreducible k-points) to 12 s (918 irreducible k-points) on 4 vCPUs (AMD EPYC), summing to 28 s.", "Together these used 26 vCPU-minutes."]}}